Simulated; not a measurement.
{"title": "GeF₂ leaving (*Ge)GeF₃, on Ge(100)-(2×1), with one H on each dimer atom (after 2 HF)", "sort": "elimination of a divalent product", "process": "chemical etching, by neutral molecules or atoms in a vacuum, with no ions, light or solvent", "equation": "(*Ge)GeF₃ → *GeF + GeF₂(g)", "notation": "A star marks an atom that is bound to the rest of the solid, a dot a dangling bond, and (g) one molecule or atom in the gas.", "surface": "Ge(100)-(2×1), with one H on each dimer atom. On the reacting Ge atom, F took the place of H. The surface had already been through (*Ge)₂(*GeH)GeF + HF(g) → (*Ge)₂GeF₂ + *GeH₂. Then came (*Ge)₂GeF₂ + HF(g) → (*Ge)GeF₃ + *GeH. Each earlier step gave the lowest such product that a search found, whatever its barrier.", "series": [{"series": "A surface atom hands back one end group and leaves with two (the atom's end groups: F₃; the atom's bonds to the solid: 1; the earlier steps: 2 × HF; the group that moves: F)", "what_changes": "the surface and its site", "here": "Ge(100)-(2×1), with one H on each dimer atom; site 1; (*Ge)GeF₃"}, {"series": "A surface atom hands back one end group and leaves with two (the surface: Ge(100)-(2×1), with one H on each dimer atom; the site: 1; the atom's end groups: X₃; the atom's bonds to the solid: 1; the earlier steps: 2 × HX; the group that moves: X)", "what_changes": "the halogen X", "here": "F"}], "method": {"slab": "The slab was cut from the bulk crystal, with 7 atomic layers and an H-capped back. The lowest 2 layers and their H are held. For this record DFT relaxed all but the 32 held atoms of the slab's 84 (Ge₅₆H₂₅F₃), in a periodic cell of 11.31 by 11.31 Å at 90° (1.28 nm²) that is 25 Å high. The cell's sides and the held atoms' places were set beforehand, with our DFT code, another plane-wave PAW code.", "dft": "Plane-wave PAW DFT in VASP 6.6.1, with a cutoff of 500 eV, a 2×2 mesh of k-points shifted from Γ by 0.5 and 0.5 of a step, Gaussian smearing of 0.01 eV and a dipole correction. Each gas is one molecule in a box, at the same cutoff. The PAW datasets are VASP's F_GW_new, Ge_GW, Ge_d and H_GW, whose projectors are applied in real space on slabs. Of an element's two, the one with the d shell as valence is for its atoms in the bonds that the search named, those that leave, those bound to N, O or F before the step, and a gas's. Structures were converged on r²SCAN+rVV10's own forces, to 0.045 eV/Å unless a doubt says otherwise, by our optimiser, in which a learned potential only chooses the next point. Each energy is then a single point from a fresh start, with its total moment held at a whole number. Where a closed shell on a slab had orbitals that polarise easily, or a narrow gap, a start with opposed moments was tried too, and a triplet if that won, if the gap was narrow or, in r²SCAN+rVV10, if one atom had filled and empty levels close together. A molecule with a small gap was tried at other total moments. Other methods began from r²SCAN+rVV10's moments, and on a slab kept an open shell's total. The lowest state is given, and that search can miss a lower one. The values in HSE06-D3(BJ), rev-vdW-DF2 and RPBE are such single points on r²SCAN+rVV10's structures, and not those methods' own minima or saddles. RPBE has no dispersion term, so can put a state that dispersion binds, as it does a large adsorbed molecule, far too high. Short launches in RPBE start each run, seed its spins, and print the charges of r²SCAN+rVV10's orbitals, which they then hold still. Their energies and forces, of which VASP can warn, aren't used. HSE06's exact exchange is on VASP's coarser grid (PRECFOCK = Fast), which by an estimate puts about 1% of such cases off by 0.02 to 0.05 eV, or over 10% of a small value.", "search": "Paths were searched with the potential PET-MAD (PET-MAD-S 1.6, learned from r²SCAN without spin), with D3(BJ) added. From 3 choices of reacting atoms it relaxed 129 poses with the bonds half made, tried to climb from 13 of them to saddles, and drove the bonds from 10 other starts, and found 16 paths, repeats included. 6 of the lowest paths were then tried in DFT. The record gives the lowest, preferring those without side reactions. Each saddle has a negative curvature in DFT, and was followed down on both sides. A lower path, or another reaction altogether, may exist. Beside those counts, a second search from 24 new starts, with another learned potential, offered DFT two further paths. The lowest product was also sought by a second search, from new starts.", "clusters": "A value “on a cluster” is the slab's in HSE06-D3(BJ), plus the named method's less HSE06-D3(BJ)'s on H9F3Ge5, which is cut from each structure around the reacting atoms, with H on its 8 cut bonds. A gas is its own cluster. Those runs are PySCF's, all-electron and scalar-relativistic (X2C), with density fitting and no counterpoise correction. The functionals are in x2c-TZVPPall with added diffuse functions, and the VV10 and rVV10 terms are evaluated on densities that were converged without them. Whatever the cluster leaves out, such as most of a molecule's binding by dispersion, stays the hybrid's. As a test of the cut, the change from r²SCAN+rVV10 to HSE06-D3(BJ) in the barrier differs by 0.04 eV between cluster and slab, or 3% of that value. In six steps of deposition, ωB97M-V's values on a cluster lay a mean 0.07 eV (6%) from its values on the whole slab in our DFT code, mostly binding more, and 0.19 eV (25%) for one adsorption.", "zero_point_terms": "They are harmonic, from the vibrations of 9 atoms at and around the reacting bonds, with all the others held. DFT's are from central differences of 0.03 Å, which soften the turning of an X–H, so that a free H₂'s or HF's reads up to about 200i cm⁻¹. "}, "known_errors": ["Against seven measured activation energies of eliminations from silanes, halodisilanes and germanes in the gas, r²SCAN+rVV10 with zero-point terms was off by 0.18 eV on average (8%), and missed our mark on the changes between like reactions (0.28 eV off, or about 100% of their mean size). On those molecules ωB97M-V (7%) and CCSD(T) (5%) met our marks. Taking SiF₂, SiCl₂, GeCl₂ or GeBr₂ out of a whole dimer on a perfect (100) terrace needed about twice the energy that their measured desorption temperatures imply (2.1 eV or 93% more, for an assumed prefactor of 10¹⁴ per second), which missed our mark, so a real face probably loses them by another route. These checks, and any counts of repeated searches, are from calculations in our DFT code, another code. The quickest 26 of 28 steps that were searched afresh in both codes had the same sort of outcome, though in one a search found only a part of the path. Their r²SCAN+rVV10 barriers and other energies differed by a mean 0.018 eV (under 2%), and by at most 0.05 eV but for two reaction energies (0.13 and 0.28 eV), whose searches probably found different products. The other 2 weren't compared.", "In a random 44 steps with a whole barrier, a harder search from another seed moved that by a mean 0.04 eV (3%), and lowered no highest saddle by over 0.05 eV, but in two it found only a barrier 0.3 or 0.5 eV (5 or 48%) higher. Of eight with a partial or stray path, it lowered one by 1.05 eV (75% of those barriers' mean). Of 11 with no barrier, it gave a saddle in one. ", "Energies are electronic ones, extrapolated to no smearing, with no zero-point, thermal or entropy terms and no spin–orbit coupling. They hold for this slab and coverage, and the slab's size wasn't varied for this case.", "A surface that earlier steps prepared may not be in its lowest form. ", "The earlier steps leave the group in a pit, where its neighbours' new atoms can press on it, and its leaving relieves that strain. "], "reacting_bonds": {"mechanism_searched": "The reacting Ge atom hands F to the Ge atom below it, and leaves.", "site_and_mechanism": "directly", "bonds_to_form": ["Ge41–F83"], "bonds_to_break": ["Ge49–F83", "Ge49–Ge41"]}, "outcome": "One saddle was found on the path. After that the new bonds are made, but what leaves had to be dragged off, and fell back when it was let go, so the path's end is no minimum. The step's largest rise is from the surface before the step to the products apart.", "values": [{"quantity": "barrier", "definition": "The energy of the saddle less that of the surface before the step.", "eV": {"r²SCAN+rVV10": 1.03, "HSE06-D3(BJ)": 1.13, "rev-vdW-DF2": 0.75, "RPBE": 0.7, "ωB97M-V on a cluster": 1.05}, "agreement": "The slab's 3 methods with dispersion span 0.38 eV, or 37% of r²SCAN+rVV10's value.", "zero_point_term_to_add_eV": {"r²SCAN+rVV10": -0.04}}, {"quantity": "largest rise", "definition": "Each method's own largest rise from one state to a later one, between the reactants and the products, among the states that it calculated. In r²SCAN+rVV10 it's from the surface before the step to the products apart.", "eV": {"r²SCAN+rVV10": 1.23, "HSE06-D3(BJ)": 1.23, "rev-vdW-DF2": 0.87, "RPBE": 0.7, "ωB97M-V on a cluster": 1.05}, "agreement": "The slab's 3 methods with dispersion span 0.36 eV, or 29% of r²SCAN+rVV10's value.", "zero_point_term_to_add_eV": {"r²SCAN+rVV10": -0.06}}, {"quantity": "reaction energy", "definition": "The energy of the products apart less that of the surface before the step. It's negative where the step releases energy. The surface after was relaxed from this path's end, and may not be in its lowest form.", "eV": {"r²SCAN+rVV10": 1.23, "HSE06-D3(BJ)": 1.23, "rev-vdW-DF2": 0.87, "RPBE": 0.17, "ωB97M-V on a cluster": 1.0}, "agreement": "The slab's 3 methods with dispersion agree on the sign, and span 0.36 eV, or 29% of r²SCAN+rVV10's value. RPBE, without dispersion, has the same sign as r²SCAN+rVV10.", "zero_point_term_to_add_eV": {"r²SCAN+rVV10": -0.06}}], "rate_constants": {"about": "log₁₀ of rates in s⁻¹ over one saddle at one site, by harmonic transition-state theory. Each takes its method's energies, and r²SCAN+rVV10's quantum vibrations of the atoms that the zero-point terms cover, with those under 50 cm⁻¹ raised to that. The spread is that of the methods with dispersion. It isn't the whole error, since tunnelling, other paths, anharmonic motion and the other atoms' entropy are left out. None is given where a barrier is too low for the theory, or from a molecule that the method binds by under 3kT. They haven't been checked against measurements, and aren't rates of growth or etching.", "tables": [{"of": "From the surface before the step over the saddle. The products lie above this saddle, so the whole step can be far slower.", "rates": [{"celsius": 25, "log10_per_second": {"r²SCAN+rVV10": -3.8, "HSE06-D3(BJ)": -5.4, "rev-vdW-DF2": 1.0, "RPBE": 1.8, "ωB97M-V on a cluster": -4.0}, "spread_in_decades": 6.4}, {"celsius": 250, "log10_per_second": {"r²SCAN+rVV10": 3.7, "HSE06-D3(BJ)": 2.7, "rev-vdW-DF2": 6.4, "RPBE": 6.9, "ωB97M-V on a cluster": 3.5}, "spread_in_decades": 3.7}, {"celsius": 600, "log10_per_second": {"r²SCAN+rVV10": 7.6, "HSE06-D3(BJ)": 7.1, "rev-vdW-DF2": 9.2, "RPBE": 9.5, "ωB97M-V on a cluster": 7.5}, "spread_in_decades": 2.1}]}]}, "notes": ["Where two minima follow each other on the path, the saddle between them wasn't located. They can differ in conformation or in bonding.", "A separate search over sites and conformers found no product of this equation alone that lies more than 0.05 eV below this path's."], "states": {"about": "All of these are r²SCAN+rVV10's, unless a key names another method. An atom's number is its place in the cell, and a bonded neighbour is any atom within about 1.3 times the sum of the covalent radii, which at a saddle can be a mere contact. Energies count from the surface before the step, with any arriving gas far away. An imaginary wavenumber is from DFT's curvature along a direction that the optimiser's model gave, so its size is roughly a lower limit. Stiff vibrations are the harmonic ones above 1300 cm⁻¹, of the atoms around the reacting bonds alone. A slab's gap and edges are those of the whole thin slab at its k-points, surface states and underside included, so they aren't the material's own. Those points omit Γ, so they can overstate even the slab's gap, and serve only to compare states. Where a molecule has no bound empty level, its LUMO is a state of its box. The dipole is the whole cell's, and is positive where its positive end is on top. Bader's charges are left out where their basins were doubtful, and on a slab with covalent bonds between like atoms, where their signs can mislead. Hirshfeld's are on another scale, and are usually several times smaller. ", "in_order": [{"state": "the surface before the step", "is": "a minimum", "energy_eV": 0.0, "lengths_Å": {"Ge41–F83": 3.72, "Ge49–F83": 1.75, "Ge49–Ge41": 2.44}, "stiff_vibrations_per_cm": [2105], "bonded_neighbours_Å": {"Ge41": "Ge49 2.44, Ge56 2.45, Ge36 2.47, Ge33 2.47", "Ge49": "F81 1.73, F80 1.75, F83 1.75, Ge41 2.44", "F83": "Ge49 1.75"}, "hirshfeld_charges_e": {"Ge41": 0.02, "Ge49": 0.47, "F83": -0.21}, "gap_eV": {"r²SCAN+rVV10": 1.48, "HSE06-D3(BJ)": 1.85}, "band_edges_from_the_vacuum_eV": {"r²SCAN+rVV10": {"highest_filled": -5.47, "lowest_empty": -3.99}, "HSE06-D3(BJ)": {"highest_filled": -5.68, "lowest_empty": -3.82}}, "dipole_e_Å": -0.4}, {"state": "the path's start", "is": "a minimum", "energy_eV": 0.0, "lengths_Å": {"Ge41–F83": 3.68, "Ge49–F83": 1.73, "Ge49–Ge41": 2.44}}, {"state": "the saddle", "is": "a saddle", "energy_eV": 1.03, "lengths_Å": {"Ge41–F83": 2.33, "Ge49–F83": 1.9, "Ge49–Ge41": 2.75}, "angles_deg": {"Ge49–F83–Ge41": 80, "Ge49–Ge41–F83": 43}, "stiff_vibrations_per_cm": [2121], "bonded_neighbours_Å": {"Ge41": "F83 2.33, Ge56 2.44, Ge36 2.47, Ge33 2.48", "Ge49": "F81 1.75, F80 1.76, F83 1.90", "F83": "Ge49 1.90, Ge41 2.33"}, "hirshfeld_charges_e": {"Ge41": 0.12, "Ge49": 0.38, "F83": -0.21}, "gap_eV": {"r²SCAN+rVV10": 1.23, "HSE06-D3(BJ)": 1.6}, "dipole_e_Å": -0.58}, {"state": "intermediate 1", "is": "a minimum", "energy_eV": 0.44, "lengths_Å": {"Ge41–F83": 1.89, "Ge49–F83": 2.11, "Ge49–Ge41": 3.81}}, {"state": "the path's end", "is": "no minimum, but the point to which the atoms were dragged", "energy_eV": 0.91, "lengths_Å": {"Ge41–F83": 1.81, "Ge49–F83": 3.29, "Ge49–Ge41": 5.01}}, {"state": "the surface after the step", "is": "a minimum", "lengths_Å": {"Ge41–F83": 1.78}, "stiff_vibrations_per_cm": [2098], "bonded_neighbours_Å": {"Ge41": "F83 1.78, Ge56 2.43, Ge36 2.46, Ge33 2.47", "F83": "Ge41 1.78"}, "hirshfeld_charges_e": {"Ge41": 0.17, "F83": -0.23}, "gap_eV": {"r²SCAN+rVV10": 1.52, "HSE06-D3(BJ)": 1.89}, "band_edges_from_the_vacuum_eV": {"r²SCAN+rVV10": {"highest_filled": -5.1, "lowest_empty": -3.57}, "HSE06-D3(BJ)": {"highest_filled": -5.29, "lowest_empty": -3.4}}, "dipole_e_Å": -0.11}, {"state": "the leaving gas", "is": "a molecule of GeF₂", "bonded_neighbours_Å": {"Ge49": "F81 1.75, F80 1.75"}, "hirshfeld_charges_e": {"Ge49": 0.52}, "homo_lumo_gap_eV": {"r²SCAN+rVV10": 4.81, "HSE06-D3(BJ)": 5.71}}]}, "structures": {"about": "Positions in Å of the reacting groups and the atoms that hold them, with the vacuum along +z. The minima and saddles are r²SCAN+rVV10's. The slab is periodic in its plane, so two bonded atoms may be printed a cell apart.", "the path's start": "Ge33 2.74 5.67 12.67; Ge36 5.75 2.91 12.57; Ge41 4.12 4.11 13.98; Ge49 4.54 5.56 15.90; Ge56 3.28 2.22 15.28; F80 4.74 7.30 15.82; F81 2.98 5.55 16.70; F83 5.62 5.11 17.19", "the saddle": "Ge33 2.76 5.69 12.67; Ge36 5.73 2.90 12.59; Ge41 4.07 4.06 14.01; Ge49 4.20 5.59 16.30; Ge56 3.26 2.17 15.31; F80 5.28 6.88 16.80; F81 3.83 4.92 17.88; F83 5.52 4.30 15.83", "the surface after the step": "Ge33 2.78 5.67 12.69; Ge36 5.72 2.89 12.55; Ge41 4.11 4.06 14.00; Ge56 3.28 2.18 15.30; F83 4.84 4.96 15.35"}, "run_times": ["search for the lowest product with the learned potential PET-MAD and D3(BJ), 3 runs (82 to 84 atoms): 185 to 267 s each on 16 vCPUs (AMD EPYC).", "relaxations with the learned potential PET-MAD and D3(BJ) (84 atoms): 164 s on 8 vCPUs (AMD EPYC).", "search for the step's paths with the learned potential PET-MAD and D3(BJ) (84 atoms): 1,270 s on 16 vCPUs (Intel Xeon).", "starts for a second search with the learned potential PET-MAD and D3(BJ) (84 atoms): 280 s on 8 vCPUs (AMD EPYC).", "searches for saddles and their ends with a learned potential, and not DFT (84 atoms): 32 s on one shared H100.", "single points on a second search's paths with the learned potential PET-MAD and D3(BJ) (84 atoms): 39 s on 4 vCPUs (AMD EPYC).", "first guesses at the step's saddles with the learned potential PET-MAD and D3(BJ) (84 atoms): 224 s on 16 vCPUs (Intel Xeon).", "relaxations with a learned potential, and not DFT (81 atoms): 4 s on one shared H100.", "checks of the proposed structures with the learned potential PET-MAD and D3(BJ) (84 atoms): 26 s on 8 vCPUs (AMD EPYC).", "single points of a molecule or a capped cluster in HSE06-D3(BJ), ωB97M-V, r²SCAN+rVV10, in a triple-zeta basis, in PySCF, 2 runs (17 atoms): 146 to 184 s each on 16 vCPUs (AMD EPYC, Intel Xeon).", "single points of a molecule or a capped cluster in HSE06-D3(BJ), ωB97M-V, r²SCAN+rVV10, in a triple-zeta basis, in PySCF, 2 runs (3 to 14 atoms): 21 to 95 s each on 8 vCPUs (AMD EPYC, Intel Xeon)."]}